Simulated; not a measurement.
{"formula": "SrSc2O4", "space_group": "Cmcm", "property": "electronic permittivity and Born charges", "method": {"name": "HSE06 perturbation theory, with the ions held, on the structure from r²SCAN", "program": "dft", "known_error": "In our tests of HSE06 on 19 crystals without moments, the electronic permittivity was typically 2% from the measured one, and at worst 35% too low."}, "notes": ["The indices and the reflectance, at normal incidence, hold well below the gap and above the vibrations, and the polarisability is by Clausius and Mossotti's relation. A single permittivity is a mean over directions, and the single index and the reflectance follow from the mean electronic permittivity. The principal indices are listed lowest first, and the birefringence is their spread.", "Tensors have x along a and y in the plane of a and b, and a Born tensor is that of the atom at its site's listed position, with a row for each direction of the field. An element's sites are numbered in the structure's order.", "The structure's stability wasn't tested in HSE06.", "The remaining notes are on the crystal's structure and ground state.", "The gap in r²SCAN is typically 20 to 30% too narrow, by our tests."], "caution": "The crystal's structure or ground state is in some doubt; see the notes after the results.", "values": {"electronic_permittivity": 3.92, "refractive_index": 1.98, "principal_refractive_indices": [1.967, 1.974, 2.003], "birefringence": 0.036, "reflectance_below_the_gap": 0.108, "electronic_polarisability_Å3_per_formula_unit": 10.4, "electronic_permittivity_tensor": [[4.01, 0, 0], [0, 3.9, 0], [0, 0, 3.87]], "born_charges_e": [{"site": "Sr", "mean": 2.51, "tensor": [[2.41, 0, 0], [0, 2.71, 0], [0, 0, 2.41]]}, {"site": "Sc", "mean": 3.73, "tensor": [[3.92, 0, 0], [0, 3.55, 0.35], [0, 0.49, 3.7]]}, {"site": "O1", "mean": -2.49, "tensor": [[-2.94, 0, 0], [0, -2.64, 0.51], [0, 0.48, -1.91]]}, {"site": "O2", "mean": -2.56, "tensor": [[-1.78, 0, 0], [0, -2.32, 0], [0, 0, -3.58]]}, {"site": "O3", "mean": -2.45, "tensor": [[-2.77, 0, 0], [0, -2.43, -0.01], [0, 0.09, -2.16]]}]}, "structure": {"cell": {"a": 3.179, "b": 10.447, "c": 10.6}, "sites": [["Sr", "4c", 0, 0.1115, 0.25], ["Sc", "8f", 0, 0.3649, 0.0706], ["O", "4a", 0, 0, 0], ["O", "4c", 0, 0.4355, 0.25], ["O", "8f", 0, 0.2629, 0.6045]], "relaxed_in": "r²SCAN", "starting_structure": "a calculated one from the Materials Project"}, "ground_state": {"method": "r²SCAN", "program": "dft", "energy_above_hull_meV_per_atom": 32, "magnetic_order": "none"}, "notes_on_the_results": {"notes": ["The remaining notes are on the crystal's structure and ground state.", "The crystal lies 32 meV per atom above another structure of this formula, one from the Materials Project in space group Pnma."]}, "run_times": {"this_property": ["HSE06 single point (14 atoms, 12 k-points): 6 s on 16 vCPUs (AMD EPYC).", "HSE06 DFPT permittivity and Born charges with their ground state (14 atoms, 12 k-points, further k-points of its own for the field's response): 26 s on 16 vCPUs (AMD EPYC).", "Together these used 8.5 vCPU-minutes."]}}